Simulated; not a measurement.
{"formula": "CuInO(PO4)", "space_group": "Pnma", "property": "pair of antisites", "of": {"defect": "Cu and In on each other's sites", "charge": 0}, "method": {"name": "r²SCAN supercell, relaxed in a fixed cell", "program": "dft", "known_error": "It wasn't checked against measurement; in our tests larger cells changed it by up to 0.52 eV, and may change it by more where the two atoms aren't neighbours or leave their sites."}, "notes": ["Two nearby atoms of unlike elements, from among Cu and In, were exchanged in an antiferromagnetic supercell of 128 atoms that repeats every 12.6 Å, and all atoms were relaxed in the fixed cell.", "Only the neutral defect was calculated, though in a crystal with a gap a charged one may cost less.", "The remaining notes are on the crystal's structure and ground state.", "r²SCAN can choose the wrong magnetic order, or give one to a crystal that really has none."], "caution": "The crystal's structure or ground state is in some doubt; see the notes after the results.", "structure": {"cell": {"a": 7.84, "b": 6.645, "c": 7.277}, "sites": [["Cu", "4a", 0, 0, 0], ["In", "4c", 0.1774, 0.25, 0.2874], ["P", "4c", 0.3951, 0.25, 0.8583], ["O", "4c", 0.0681, 0.25, 0.5489], ["O", "4c", 0.2457, 0.25, 0.9925], ["O", "4c", 0.4319, 0.25, 0.3762], ["O", "8d", 0.1215, 0.563, 0.2308]], "relaxed_in": "r²SCAN", "starting_structure": "a measured one from the Crystallography Open Database"}, "values": {"energy_to_exchange_two_nearby_atoms_eV": 1.15}, "ground_state": {"method": "r²SCAN", "program": "dft", "energy_above_hull_meV_per_atom": 15, "magnetic_order": "antiferromagnetic"}, "notes_on_the_results": {"notes": ["The cheapest pair is Cu–In (3.01 Å), whose exchange takes 1.15 eV.", "The mean distance to the atoms that were nearest to each site goes from 1.97 to 2.11 Å with In on Cu's site (4 O) and from 2.16 to 2.16 Å with Cu on In's site (6 O, which end at 1.94 to 2.49 Å). Those atoms are each site's nearest before the swap, and needn't be so afterwards.", "The exchanged atoms' moments: Cu +0.7 μB, against +0.7 on its own site. Each is counted in a sphere whose size follows the atom's shortest bond, so part of a change can come from that. The crystal's gap in r²SCAN is 1.68 eV, and the swap leaves 1.0 electrons in it, about 0.4 eV above the valence band, and 1.0 empty states in it, about 1.4 eV above the valence band. Further empty levels lie down to about 0.1 eV under the conduction band.", "A learned potential (PET-OMat) gave DFT its first guesses, and found no other low minimum by pushing the atoms around this pair, leaving aside any in which it goes back. Also relaxed: another Cu–In (3.01 Å), 0.01 eV higher; Cu–In (3.40 Å), 0.08 eV higher; another Cu–In (3.40 Å), 0.08 eV higher.", "The remaining notes are on the crystal's structure and ground state.", "Without a U, the gap in r²SCAN of a compound with moments on an open d shell can be several times too narrow."]}, "run_times": {"this_property": ["The learned potential PET-OMat, relaxations of a supercell with an antisite pair (128 atoms, 4 defect positions): 3.4 min on 16 vCPUs (Intel Xeon).", "r²SCAN relaxation in a fixed cell, 5 runs (128 atoms, 4 k-points, spin-polarised): from 62 s (5 steps) to 2.9 min (7 steps) on 16 vCPUs, summing to 10 min.", "r²SCAN single point, 10 runs (spin-polarised): from 24 s (64 atoms, 8 k-points) to 5.0 min (128 atoms, 16 k-points) on 16 vCPUs, summing to 18 min.", "Together these used 8.4 vCPU-hours.", "Its runs, timed or not, include those on the perfect crystal."]}}